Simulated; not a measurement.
{"formula": "NiRuSn4", "space_group": "I4/mcm", "property": "Mössbauer parameters", "of": {"nucleus": "119Sn"}, "method": {"name": "r²SCAN", "program": "dft", "known_error": "In our tests its isomer shifts missed 27 measured ones by 0.12 mm/s on average, and its splittings were typically a quarter off, and too large for tin(II)."}, "notes": ["The parameters are for atoms at rest. Velocities are for the γ ray of 23.87 keV. The splitting has the sign of eQVzz, for the excited level's tabulated quadrupole moment Q of −132 mb (Stone, IAEA, INDC(NDS)-0833, 2021).", "The isomer shift is against CaSnO₃ or SnO₂, from the density at the nucleus by a straight line that is fitted to the measured shifts of 27 sites. How well it ranks similar crystals hasn't been tested.", "Spin–orbit coupling is left out, which can move the gradients at and beside Sn. In our tests it moved some heavy elements' by next to nothing, and Bi's in Bi₂Se₃ by over half.", "The remaining notes are on the crystal's structure and ground state.", "r²SCAN puts grey tin, the reference for Sn, about 0.1 eV per atom too far below white tin, the metal (against the real difference in Mehl et al., arXiv:2010.07168). So a metal's formation energy can be about 0.1 eV too high for each Sn atom, as our fit to measured intermetallics also finds, with a wide scatter. That changes its energy above the hull only where elemental Sn is a competing phase."], "structure": {"cell": {"a": 6.434, "c": 11.274}, "sites": [["Ni", "4c", 0, 0, 0], ["Ru", "4a", 0, 0, 0.25], ["Sn", "16l", 0.1621, 0.6621, 0.1304]], "relaxed_in": "r²SCAN", "starting_structure": "a calculated one from the Alexandria database"}, "values": {"sites": {"Sn": {"isomer_shift_mm_per_s": 1.96, "quadrupole_splitting_mm_per_s": 0.83, "Vzz_1e21_V_per_m2": -9.22, "asymmetry": 0.76, "Vzz_axis": "at right angles to c"}}}, "ground_state": {"method": "r²SCAN", "program": "dft", "energy_above_hull_meV_per_atom": 91, "magnetic_order": "none"}, "notes_on_the_results": {"notes": ["By Löwdin's projections, Sn's valence shell holds 1.42 s and 2.60 p electrons, of which the p orbital along the axis of Vzz holds 0.95 electrons, and the two across it 0.82 each on average. These counts move charge from anions to cations, so they compare only between sites with like neighbours, and to about 0.03 electron. In our tests an imbalance of under 0.2 electron followed the gradient poorly. In a few test crystals an s electron was worth about +3.6 mm/s of shift, and a p electron −0.4."]}, "run_times": {"this_property": ["r²SCAN single point with electric field gradients (12 atoms, 800 k-points): 17 s on 16 vCPUs (Intel Xeon).", "r²SCAN single point with electric field gradients (12 atoms, 432 k-points): 37 s on 4 vCPUs (Intel Xeon).", "r²SCAN single point (12 atoms, 432 k-points): 54 s on 4 vCPUs (Intel Xeon).", "Together these used 11 vCPU-minutes."]}}